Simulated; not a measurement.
{"formula": "La3Zn2Al7", "space_group": "R-3m", "property": "plasma frequency and Fermi velocity", "method": {"name": "r²SCAN", "program": "The DFT code and BoltzTraP2 26.3.1", "known_error": "In our tests on 28 metals, its plasma frequencies missed the measured ones by 13% in the median and were mostly too high, most of all in the magnets Fe and FeSn, at 1.7 and 2.6 times the measured."}, "notes": ["BoltzTraP2 interpolated the bands from 5538 irreducible k-points. The sums over the Fermi surface are at 300 K, without spin–orbit coupling. The plasma frequency is Drude's, unscreened. All electrons are taken to have one mean free path λ, which isn't calculated. Correlations that make electrons heavier are left out."], "values": {"plasma_frequency_eV": 3.0, "rms_fermi_velocity_1e5_m_per_s": 5.13, "resistivity_times_mean_free_path_1e-16_ohm_m2": 29.6, "lowest_plasma_frequency_eV": 2.91, "highest_plasma_frequency_eV": 3.05, "resistivity_times_mean_free_path_along_best_axis_1e-16_ohm_m2": 28.3, "resistivity_times_mean_free_path_along_worst_axis_1e-16_ohm_m2": 32.6}, "structure": {"cell": {"a": 5.69, "c": 26.498}, "sites": [["La", "3a", 0, 0, 0], ["La", "6c", 0, 0, 0.1413], ["Zn", "6c", 0, 0, 0.3352], ["Al", "3b", 0, 0, 0.5], ["Al", "18h", 0.1638, 0.8362, 0.2538]], "relaxed_in": "r²SCAN", "starting_structure": "a calculated one from the Alexandria database"}, "ground_state": {"method": "r²SCAN", "program": "dft", "energy_above_hull_meV_per_atom": 29, "magnetic_order": "none"}, "notes_on_the_results": {"notes": ["The plasma frequency is 3.05 eV in the ab plane and 2.91 along c, with a root mean square of 3.00. On their own k-mesh, these sums have 0.27 states per eV and atom at the Fermi level.", "The resistivity times λ is 28.3 × 10⁻¹⁶ Ω m² in the ab plane and 32.6 along c, with a harmonic mean of 29.6."]}, "run_times": {"this_property": ["r²SCAN single point with band energies (12 atoms, 196 k-points, bands at 40 k-points): 15 s on 4 vCPUs (AMD EPYC).", "r²SCAN single point with band energies, 12 runs (12 atoms, 196 k-points): from 9 s (bands at 98 k-points) to 43 s (bands at 1,846 k-points) on 16 vCPUs (AMD EPYC), summing to 4.8 min.", "BoltzTraP2, band interpolation and Boltzmann transport, 5 runs (12 atoms, 7 bands): from 3 s (40 irreducible k-points) to 23 s (1,794 irreducible k-points) on 4 vCPUs (AMD EPYC), summing to 40 s.", "BoltzTraP2, band interpolation and Boltzmann transport (12 atoms, 7 bands, 5,538 irreducible k-points): 2.1 min on 32 vCPUs (AMD EPYC).", "Together these used 2.4 vCPU-hours."]}}